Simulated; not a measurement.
{"title": "Condensation, on hydroxylated α-Al₂O₃(0001), with 15.3 bridging OH per nm²: first SnCl₄ binds at O–H and loses Cl as HCl; then H₂O replaces the grafted group's Cl with OH, releasing HCl (three times); and in this step the grafted group loses OH as H₂O to another O–H", "sort": "condensation", "process": "Steps of this sort occur in a film's cross-linking during atomic layer deposition. These molecules and this surface are one of many combinations that were calculated for comparison, and need not be a working process.", "equation": "O–H* + O–Sn(OH)₃* → (O)₂Sn(OH)₂* + H₂O", "notation": "A star marks what is bound to the surface. The atoms before a grafted atom count the surface's hydrogens that its ligands have taken, and it may be bonded to more.", "surface": "hydroxylated α-Al₂O₃(0001), with 15.3 bridging OH per nm², carrying the product of O–H* + SnCl₄ → O–SnCl₃* + HCl, and then of O–SnCl₃* + H₂O → O–SnCl₂(OH)* + HCl, and then of O–SnCl₂(OH)* + H₂O → O–SnCl(OH)₂* + HCl, and then of O–SnCl(OH)₂* + H₂O → O–Sn(OH)₃* + HCl. Its Sn atom is bonded to one O and two OH of the face's own", "molecules": ["SnCl₄, tin tetrachloride", "H₂O, water"], "series": [{"series": "on several surfaces: first SnCl₄ binds at X–H and loses Cl as HCl; then H₂O replaces the grafted group's Cl with OH, releasing HCl (three times); and in this step the grafted group loses OH as H₂O to another X–H", "what_changes": "the surface", "here": "hydroxylated α-Al₂O₃(0001), with 15.3 bridging OH per nm²"}, {"series": "on hydroxylated α-Al₂O₃(0001), with 15.3 bridging OH per nm²: first MCl₄ binds at O–H and loses Cl as HCl; then H₂O replaces the grafted group's Cl with OH, releasing HCl (three times); and in this step the grafted group loses OH as H₂O to another O–H", "what_changes": "the central atom M", "here": "Sn"}], "method": {"slab": "The slab was cut from the bulk crystal, with 4 Al–O₃–Al layers, of which the lowest is held. Each outer Al was replaced by three H. Its back is bare and relaxed. The cell has r²SCAN+rVV10's own lattice constants. For this record DFT relaxed all but the 35 held atoms of the slab's 160 (Al₄₉SnH₂₃O₈₇), in a periodic cell of 12.58 by 12.58 Å at 120° (1.37 nm²) that is 22.5 Å high. Any DFT that went into making the slab beforehand, as for its lattice constants, was done in our DFT code, another plane-wave PAW code.", "dft": "Plane-wave PAW DFT in VASP 6.6.1, with a cutoff of 500 eV, the Γ point alone, Gaussian smearing of 0.01 eV and a dipole correction. Each gas is one molecule in a box, at the same cutoff. The PAW datasets are VASP's Al, H_GW, O_GW_new and Sn_d, whose projectors are applied in real space on slabs. Structures were converged on r²SCAN+rVV10's own forces, to 0.03 eV/Å unless a doubt says otherwise, by our optimiser, in which a learned potential only chooses the next point, or for some of this step's minima by a preconditioned L-BFGS on DFT's forces alone. Each energy is then a single point from a fresh start, with its total moment held at a whole number. Where a closed shell on a slab had orbitals that polarise easily, or a narrow gap, a start with opposed moments was tried too, and a triplet if that won, if the gap was narrow or, in r²SCAN+rVV10, if one atom had filled and empty levels close together. A molecule with a small gap was tried at other total moments. Other methods began from r²SCAN+rVV10's moments, and on a slab kept an open shell's total. The lowest state is given, and that search can miss a lower one. The values in HSE06-D3(BJ), rev-vdW-DF2 and RPBE are such single points on r²SCAN+rVV10's structures, and not those methods' own minima or saddles. RPBE has no dispersion term, so can put a state that dispersion binds, as it does a large adsorbed molecule, far too high. Short launches in RPBE start each run, seed its spins, and print the charges of r²SCAN+rVV10's orbitals, which they then hold still. Their energies and forces, of which VASP can warn, aren't used.", "search": "Paths were searched with the potential PET-MAD (PET-MAD-S 1.6, learned from r²SCAN without spin), with D3(BJ) added. From 27 choices of reacting atoms it relaxed 212 poses with the bonds half made, tried to climb from 32 of them to saddles, and drove the bonds from 20 other starts, and found 36 paths, repeats included. The choices were of these sorts: at an OH bonded to two Al and one Sn, with that group's own hydrogen; at an OH bonded to two Al, with that group's own hydrogen; at an OH bonded to two Al and one Sn, with the proton of a neighbour, an OH bonded to two Al; at an OH bonded to two Al and one Sn, with the proton of a neighbour, an OH bonded to two Al and one Sn; at an OH bonded to two Al, with the proton of a neighbour, an OH bonded to two Al. A second learned potential made 190 further searches for saddles. 6 of the lowest paths were then tried in DFT. The record gives one that runs downhill from the gas if there is one, and otherwise the lowest, preferring those without side reactions. Each saddle has a negative curvature in DFT, and was followed down on both sides. A lower path, or another reaction altogether, may exist. For the product, DFT also began from a like step's form, with this step's elements put in and relaxed on a learned potential.", "zero_point_terms": "They are harmonic, from the vibrations of 18 atoms at and around the reacting bonds, with all the others held. Each is for r²SCAN+rVV10's own states, and needn't suit a method whose value is between others. DFT's are from central differences of 0.03 Å, which soften the turning of an X–H, so that a free H₂'s or HF's reads up to about 200i cm⁻¹. "}, "known_errors": ["This sort of step hasn't been checked against measurements. Where 17 of our saddles' energies from the gas were set against experiments, mostly for small molecules on silicon and metals, r²SCAN+rVV10 was off by 0.38 eV on average (70% of their mean size), and too low in 16. On the same structures the error was 0.30 eV (55%) in rev-vdW-DF2, 0.28 eV (51%) in RPBE. These checks, and any counts of repeated searches, are from calculations in our DFT code, another code. On our DFT code's structures for 81 cases, VASP's barriers and energies differed from that code's by a mean 0.016 eV in r²SCAN+rVV10 (1.4% of their mean size), by 0.009 eV or less in HSE06-D3(BJ) and RPBE (under 1%), and by 0.031 eV in rev-vdW-DF2 (3%). In the 38 quickest of 64 cases that were repeated whole, r²SCAN+rVV10's values differed by a median 0.013 eV (1%). But three of those searches ended with another path or site, and had values up to fourfold, or 1.5 eV, apart.", "In 97 random steps of this kind, searched with one potential, a second search with twice the tries found a path more than 0.1 eV lower, or one with no barrier, in 16, where barriers averaged 0.9 eV. Three slower ones hadn't ended, and neither search can find a mechanism that wasn't among its routes.", "In our DFT code, a finer k-mesh moved barriers and reaction energies by under 0.01 eV on average (under 1%), and by 0.17 eV at most.", "Energies are electronic ones, extrapolated to no smearing, with no zero-point, thermal or entropy terms and no spin–orbit coupling. They hold for this slab and coverage, and the slab's size wasn't varied for this case."], "doubts": ["Some of these results are doubtful; see the notes after them."], "reacting_bonds": {"site_and_mechanism": "at an OH bonded to two Al and one Sn, with the proton of a neighbour, an OH bonded to two Al", "bonds_to_form": ["H141–O156"], "bonds_to_break": ["O124–H141"], "pairs_that_the_search_drew_together": ["H148–O124"], "bonds_free_to_break_or_stay": ["Sn152–O156", "O128–H148"]}, "outcome": "One saddle was found on the path. The path's largest rise is from the surface before the step to the products apart.", "values": [{"quantity": "barrier", "definition": "The energy of the saddle less that of the surface before the step. The path itself starts 0.58 eV above the latter, and no barrier between those two was calculated.", "eV": {"r²SCAN+rVV10": 0.6, "HSE06-D3(BJ)": 0.62, "rev-vdW-DF2": 0.54, "RPBE": 0.59}, "agreement": "The slab's 3 methods with dispersion span 0.08 eV, or 13% of r²SCAN+rVV10's value.", "zero_point_term_to_add_eV": {"r²SCAN+rVV10": -0.07}}, {"quantity": "reverse barrier", "definition": "The energy of the saddle less that of the path's end.", "eV": {"r²SCAN+rVV10": 0.19, "HSE06-D3(BJ)": 0.21, "rev-vdW-DF2": 0.17, "RPBE": 0.23}, "agreement": "The slab's 3 methods with dispersion span 0.04 eV, or 21% of r²SCAN+rVV10's value.", "zero_point_term_to_add_eV": {"r²SCAN+rVV10": -0.09}}, {"quantity": "largest rise", "definition": "Each method's own largest rise from one state to a later one, between the reactants and the products, among the states that it calculated. In r²SCAN+rVV10 it's from the surface before the step to the products apart.", "eV": {"r²SCAN+rVV10": 1.56, "HSE06-D3(BJ)": 1.41, "rev-vdW-DF2": 1.37, "RPBE": 0.83}, "agreement": "The slab's 3 methods with dispersion span 0.19 eV, or 12% of r²SCAN+rVV10's value.", "zero_point_term_to_add_eV": {"r²SCAN+rVV10": -0.08}}, {"quantity": "reaction energy", "definition": "The energy of the products apart less that of the surface before the step. It's negative where the step releases energy. The surface after was relaxed from this path's end, and may not be in its lowest form.", "eV": {"r²SCAN+rVV10": 1.56, "HSE06-D3(BJ)": 1.41, "rev-vdW-DF2": 1.37, "RPBE": 0.83}, "agreement": "The slab's 3 methods with dispersion agree on the sign, and span 0.19 eV, or 12% of r²SCAN+rVV10's value. RPBE, without dispersion, has the same sign as r²SCAN+rVV10.", "zero_point_term_to_add_eV": {"r²SCAN+rVV10": -0.08}}, {"quantity": "reaction energy to the lowest product found", "definition": "The same equation's energy, to the lowest product found, which DFT relaxed from a form that this or a like step had reached. This case's series take this value. Its route or site, before it relaxed: with the Sn in the next hollow, still on its first anchor, and several of the face's OH groups turned. In it O113 is bonded to H154, Al109, Al99 and Sn152; O132 is bonded to Al106, Al104 and Sn152; Sn152 is bonded to O121, O132, O158, O153 and O113.", "eV": {"r²SCAN+rVV10": 1.01, "HSE06-D3(BJ)": 0.9, "rev-vdW-DF2": 0.96, "RPBE": 0.67}, "agreement": "The slab's 3 methods with dispersion agree on the sign, and span 0.11 eV, or 11% of r²SCAN+rVV10's value. RPBE, without dispersion, has the same sign as r²SCAN+rVV10."}, {"quantity": "reaction energy before anything leaves", "definition": "The energy of the path's end less that of the surface before the step.", "eV": {"r²SCAN+rVV10": 0.41, "HSE06-D3(BJ)": 0.41, "rev-vdW-DF2": 0.37, "RPBE": 0.35}, "agreement": "The slab's 3 methods with dispersion agree on the sign, and span 0.04 eV, or 10% of r²SCAN+rVV10's value. RPBE, without dispersion, has the same sign as r²SCAN+rVV10.", "zero_point_term_to_add_eV": {"r²SCAN+rVV10": 0.02}}, {"quantity": "desorption energy of what leaves", "definition": "The energy of the products apart less that of the path's end. It includes the surface's relaxation afterwards, and no barrier to it was searched for.", "eV": {"r²SCAN+rVV10": 1.15, "HSE06-D3(BJ)": 1.0, "rev-vdW-DF2": 1.0, "RPBE": 0.48}, "agreement": "The slab's 3 methods with dispersion agree on the sign, and span 0.15 eV, or 13% of r²SCAN+rVV10's value. RPBE, without dispersion, has the same sign as r²SCAN+rVV10.", "zero_point_term_to_add_eV": {"r²SCAN+rVV10": -0.09}}], "rate_constants": {"about": "log₁₀ of rates in s⁻¹ over one saddle at one site, by harmonic transition-state theory. Each takes its method's energies, and r²SCAN+rVV10's quantum vibrations of the atoms that the zero-point terms cover, with those under 50 cm⁻¹ raised to that. The spread is that of the methods with dispersion. It isn't the whole error, since tunnelling, other paths, anharmonic motion and the other atoms' entropy are left out. None is given where a barrier is too low for the theory, or from a molecule that the method binds by under 3kT. They haven't been checked against measurements, and aren't rates of growth or etching.", "tables": [{"of": "From the surface before the step over the saddle. The products lie above this saddle, so the whole step can be far slower.", "rates": [{"celsius": 100, "log10_per_second": {"r²SCAN+rVV10": 5.2, "HSE06-D3(BJ)": 5.0, "rev-vdW-DF2": 6.1, "RPBE": 5.4}, "spread_in_decades": 1.1}, {"celsius": 200, "log10_per_second": {"r²SCAN+rVV10": 6.7, "HSE06-D3(BJ)": 6.5, "rev-vdW-DF2": 7.4, "RPBE": 6.8}, "spread_in_decades": 0.9}, {"celsius": 300, "log10_per_second": {"r²SCAN+rVV10": 7.7, "HSE06-D3(BJ)": 7.5, "rev-vdW-DF2": 8.2, "RPBE": 7.8}, "spread_in_decades": 0.7}, {"celsius": 400, "log10_per_second": {"r²SCAN+rVV10": 8.3, "HSE06-D3(BJ)": 8.2, "rev-vdW-DF2": 8.8, "RPBE": 8.4}, "spread_in_decades": 0.6}]}, {"of": "Backwards from the path's end over the saddle. The molecule can desorb instead, so this doesn't rank gases by how readily they react.", "rates": [{"celsius": 100, "log10_per_second": {"r²SCAN+rVV10": 11.0, "HSE06-D3(BJ)": 10.7, "rev-vdW-DF2": 11.3, "RPBE": 10.4}, "spread_in_decades": 0.6}, {"celsius": 200, "log10_per_second": {"r²SCAN+rVV10": 11.3, "HSE06-D3(BJ)": 11.1, "rev-vdW-DF2": 11.5, "RPBE": 10.8}, "spread_in_decades": 0.4}, {"celsius": 300, "log10_per_second": {"r²SCAN+rVV10": 11.5, "HSE06-D3(BJ)": 11.3, "rev-vdW-DF2": 11.7, "RPBE": 11.1}, "spread_in_decades": 0.4}, {"celsius": 400, "log10_per_second": {"r²SCAN+rVV10": 11.6, "HSE06-D3(BJ)": 11.5, "rev-vdW-DF2": 11.8, "RPBE": 11.3}, "spread_in_decades": 0.3}]}]}, "notes": ["HSE06-D3(BJ)'s exact exchange is on VASP's coarser grid (PRECFOCK = Fast). "], "states": {"about": "All of these are r²SCAN+rVV10's, unless a key names another method. An atom's number is its place in the cell, and a bonded neighbour is any atom within about 1.3 times the sum of the covalent radii, which at a saddle can be a mere contact. Energies count from the surface before the step, with any arriving gas far away. An imaginary wavenumber is from DFT's curvature along a direction that the optimiser's model gave, so its size is roughly a lower limit. Stiff vibrations are the harmonic ones above 1300 cm⁻¹, of the atoms around the reacting bonds alone. A slab's gap and edges are those of the whole thin slab at its k-points, surface states and underside included, so they aren't the material's own. Where a molecule has no bound empty level, its LUMO is a state of its box. The dipole is the whole cell's, and is positive where its positive end is on top. Bader's charges are from VASP's smooth valence density, in basins that critic2 found, and in tests lay up to 0.23 e from those of our DFT code (about 6% of Si's, and 10% of H's). ", "in_order": [{"state": "the surface before the step", "is": "a minimum", "energy_eV": 0.0, "lengths_Å": {"H141–O156": 4.93, "O124–H141": 0.96, "H148–O124": 2.0, "Sn152–O156": 2.03, "O128–H148": 0.98}, "stiff_vibrations_per_cm": [3411, 3429, 3783, 3792, 3793, 3800], "bonded_neighbours_Å": {"O124": "H141 0.96, Al110 1.80, Al103 1.93", "O128": "H148 0.98, Al109 1.87, Al100 2.03, Sn152 2.20", "H141": "O124 0.96", "H148": "O128 0.98", "Sn152": "O158 2.00, O121 2.01, O153 2.02, O156 2.03, O128 2.20, O114 2.23", "O156": "H157 0.96, Sn152 2.03"}, "bader_charges_e": {"O124": -1.5, "O128": -1.49, "H141": 0.67, "H148": 0.7, "Sn152": 2.54, "O156": -1.29}, "gap_eV": {"r²SCAN+rVV10": 4.81, "HSE06-D3(BJ)": 5.62}, "band_edges_from_the_vacuum_eV": {"r²SCAN+rVV10": {"highest_filled": -5.94, "lowest_empty": -1.13}, "HSE06-D3(BJ)": {"highest_filled": -6.71, "lowest_empty": -1.09}}, "dipole_e_Å": 0.56}, {"state": "the path's start", "is": "a minimum", "energy_eV": 0.58, "lengths_Å": {"H141–O156": 1.8, "O124–H141": 1.0, "H148–O124": 1.06, "Sn152–O156": 2.05, "O128–H148": 1.53}}, {"state": "the saddle", "is": "a saddle", "energy_eV": 0.6, "lengths_Å": {"H141–O156": 1.39, "O124–H141": 1.11, "H148–O124": 1.0, "Sn152–O156": 2.12, "O128–H148": 1.87}, "angles_deg": {"O124–H141–O156": 161, "Sn152–O156–H141": 105}, "imaginary_wavenumber_per_cm": 201, "stiff_vibrations_per_cm": [1522, 1851, 3219, 3466, 3784, 3790, 3802], "bonded_neighbours_Å": {"O124": "H148 1.00, H141 1.11, Al110 1.89, Al103 2.20", "O128": "Al109 1.80, Al100 1.91, Sn152 2.04", "H141": "O124 1.11", "H148": "O124 1.00", "Sn152": "O158 2.01, O153 2.02, O121 2.03, O128 2.04, O156 2.12, O114 2.23", "O156": "H157 0.96, Sn152 2.12"}, "bader_charges_e": {"O124": -1.46, "O128": -1.51, "H141": 0.67, "H148": 0.7, "Sn152": 2.54, "O156": -1.28}, "gap_eV": {"r²SCAN+rVV10": 4.74, "HSE06-D3(BJ)": 5.57}, "dipole_e_Å": 0.55}, {"state": "the path's end", "is": "a minimum", "energy_eV": 0.41, "lengths_Å": {"H141–O156": 1.02, "O124–H141": 1.63, "H148–O124": 0.98, "Sn152–O156": 2.27, "O128–H148": 2.07}, "stiff_vibrations_per_cm": [1645, 2842, 3455, 3483, 3766, 3798, 3798], "bonded_neighbours_Å": {"O124": "H148 0.98, Al110 1.83, Al103 1.98", "O128": "Al109 1.81, Al100 1.92, Sn152 2.01", "H141": "O156 1.02", "H148": "O124 0.98", "Sn152": "O121 2.00, O158 2.00, O153 2.00, O128 2.01, O114 2.22, O156 2.27", "O156": "H157 0.97, H141 1.02, Sn152 2.27"}, "bader_charges_e": {"O124": -1.49, "O128": -1.49, "H141": 0.68, "H148": 0.68, "Sn152": 2.53, "O156": -1.29}, "gap_eV": {"r²SCAN+rVV10": 4.6, "HSE06-D3(BJ)": 5.39}, "dipole_e_Å": 0.74}, {"state": "the surface after the step", "is": "a minimum", "lengths_Å": {"H148–O124": 0.97, "O128–H148": 2.14}, "stiff_vibrations_per_cm": [3490, 3614, 3766, 3807], "bonded_neighbours_Å": {"O124": "H148 0.97, Al110 1.80, Al103 1.90", "O128": "Al109 1.82, Al100 1.95, Sn152 1.97", "H148": "O124 0.97", "Sn152": "O121 1.96, O153 1.96, O128 1.97, O158 1.99, O114 2.31"}, "bader_charges_e": {"O124": -1.52, "O128": -1.46, "H148": 0.68, "Sn152": 2.45}, "gap_eV": {"r²SCAN+rVV10": 4.32, "HSE06-D3(BJ)": 5.32}, "band_edges_from_the_vacuum_eV": {"r²SCAN+rVV10": {"highest_filled": -6.07, "lowest_empty": -1.75}, "HSE06-D3(BJ)": {"highest_filled": -6.84, "lowest_empty": -1.52}}, "dipole_e_Å": 0.46}, {"state": "the leaving gas", "is": "a molecule of H₂O", "lengths_Å": {"H141–O156": 0.96}, "stiff_vibrations_per_cm": [1636, 3781, 3884], "bonded_neighbours_Å": {"H141": "O156 0.96", "O156": "H157 0.96, H141 0.96"}, "bader_charges_e": {"H141": 0.62, "O156": -1.23}, "homo_lumo_gap_eV": {"r²SCAN+rVV10": 7.2, "HSE06-D3(BJ)": 7.96}}]}, "structures": {"about": "Positions in Å of the reacting groups and the atoms that hold them, with the vacuum along +z. The slab is periodic in its plane, so two bonded atoms may be printed a cell apart. The minima and saddles are r²SCAN+rVV10's.", "the path's start": "Al100 1.76 5.15 11.27; Al103 5.44 8.31 11.33; Al109 3.56 3.19 11.74; Al110 2.63 7.80 11.68; O114 1.49 6.69 12.59; O121 0.65 4.28 12.57; O124 4.09 7.11 12.68; O128 3.14 4.76 12.56; H141 3.91 7.17 13.66; H148 3.96 6.06 12.57; Sn152 1.74 5.04 14.09; O153 0.05 5.63 15.05; O156 2.99 6.38 15.01; H157 3.53 5.92 15.66; O158 2.28 3.36 15.08", "the saddle": "Al100 1.77 5.14 11.27; Al103 5.43 8.32 11.35; Al109 3.56 3.18 11.74; Al110 2.65 7.79 11.68; O114 1.50 6.69 12.58; O121 0.63 4.28 12.59; O124 4.12 7.19 12.71; O128 3.12 4.73 12.55; H141 3.76 7.04 13.74; H148 4.25 6.22 12.51; Sn152 1.79 5.05 14.07; O153 0.19 5.70 15.11; O156 3.12 6.50 14.85; H157 3.76 6.08 15.43; O158 2.40 3.47 15.15", "the path's end": "Al100 1.78 5.15 11.26; Al103 5.40 8.30 11.40; Al109 3.56 3.18 11.74; Al110 2.69 7.79 11.70; O114 1.53 6.69 12.63; O121 0.62 4.26 12.59; O124 4.20 7.30 12.62; O128 3.11 4.72 12.57; H141 3.66 6.96 14.12; H148 4.39 6.35 12.52; Sn152 1.77 4.99 14.04; O153 0.29 5.71 15.18; O156 3.23 6.49 14.92; H157 3.93 5.97 15.32; O158 2.55 3.59 15.25"}, "notes_on_the_results": {"doubts": ["The path's start lies 0.58 eV above the surface before the step. No path up to it was converged, so a higher saddle may lie there.", "The path starts where O128–H148 parted already. No path up to there was converged, so a higher saddle may come first.", "This path's product lies 0.6 eV above the lowest that was found in r²SCAN+rVV10, so the rise to it is this path's alone, and the step's may be far lower."]}, "run_times": ["search for the lowest product with the learned potential PET-MAD and D3(BJ), 5 runs (159 to 162 atoms): 362 to 1,151 s each on 16 vCPUs (AMD EPYC, Intel Xeon).", "first guesses at the step's saddles with the learned potential PET-MAD and D3(BJ), 5 runs (159 to 162 atoms): 623 to 1,117 s each on 16 vCPUs (AMD EPYC, Intel Xeon).", "relaxations with a learned potential, and not DFT, 5 runs (157 to 160 atoms): 23 to 56 s each on one shared H100.", "checks of the proposed structures with the learned potential PET-MAD and D3(BJ), 6 runs (159 to 162 atoms): 46 to 142 s each on 8 vCPUs (AMD EPYC, Intel Xeon).", "r²SCAN+rVV10 relaxation in VASP, with the learned potential PET-MAD choosing the steps (154 atoms): 700 s on 16 vCPUs (AMD EPYC).", "r²SCAN+rVV10 single point in VASP, after a rough start in RPBE, 27 runs (154 to 160 atoms): 237 to 2,588 s each on 32 vCPUs (AMD EPYC, Intel Xeon).", "r²SCAN+rVV10 relaxation of a molecule in VASP, with the learned potential PET-MAD choosing the steps, 3 runs (3 to 5 atoms): 80 to 235 s each on 8 vCPUs (AMD EPYC, Intel Xeon).", "r²SCAN+rVV10 single point of a molecule in VASP, after a rough start in RPBE, 3 runs (3 to 5 atoms): 74 to 121 s each on 8 vCPUs (Intel Xeon).", "r²SCAN+rVV10 relaxation in VASP, with the learned potential PET-MAD choosing the steps, 22 runs (157 to 160 atoms): 266 to 1,323 s each on 32 vCPUs (AMD EPYC, Intel Xeon).", "relaxations with the learned potential PET-MAD and D3(BJ), 5 runs (157 to 160 atoms): 169 to 281 s each on 16 vCPUs (AMD EPYC, Intel Xeon).", "search for the step's paths with the learned potential PET-MAD and D3(BJ) (160 atoms): 4,677 s on 16 vCPUs (Intel Xeon).", "searches for saddles and their ends with a learned potential, and not DFT, 3 runs (160 atoms): 46 to 350 s each on one shared H100.", "turning groups about their bonds, with no energies: 4 s on 4 vCPUs (Intel Xeon).", "r²SCAN+rVV10 search for saddles and their ends in VASP, with the learned potential PET-MAD choosing the steps (160 atoms): 8,024 s on 32 vCPUs (AMD EPYC).", "r²SCAN+rVV10 relaxation in VASP, by a preconditioned L-BFGS (157 atoms): 1,215 s on 32 vCPUs (AMD EPYC).", "rev-vdW-DF2 single point in VASP, after a rough start in RPBE, 5 runs (157 to 160 atoms): 187 to 669 s each on 16 vCPUs (AMD EPYC, Intel Xeon).", "RPBE single point in VASP, after a rough start in RPBE, 5 runs (157 to 160 atoms): 177 to 635 s each on 16 vCPUs (AMD EPYC, Intel Xeon).", "HSE06-D3(BJ) single point in VASP, after a rough start in RPBE, 5 runs (157 to 160 atoms): 569 to 944 s each on 32 vCPUs (AMD EPYC, Intel Xeon).", "rev-vdW-DF2 single point of a molecule in VASP, after a rough start in RPBE (3 atoms): 25 s on 8 vCPUs (Intel Xeon).", "RPBE single point of a molecule in VASP, after a rough start in RPBE (3 atoms): 19 s on 8 vCPUs (Intel Xeon).", "HSE06-D3(BJ) single point of a molecule in VASP, after a rough start in RPBE (3 atoms): 22 s on 8 vCPUs (AMD EPYC).", "r²SCAN+rVV10 force constants by finite differences in VASP, 4 runs (157 to 160 atoms): 7,046 to 10,779 s each on 32 vCPUs (AMD EPYC).", "r²SCAN+rVV10 force constants by finite differences in VASP (3 atoms): 321 s on 8 vCPUs (Intel Xeon)."]}